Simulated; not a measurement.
{"formula": "Cu2GeSe3", "space_group": "Cc", "property": "elastic stiffness", "method": {"name": "r²SCAN, from the stresses under strains of about 2% with the atoms relaxed, at 0 K", "program": "dft", "known_error": "In our tests of r²SCAN on semiconductors and insulators without moments, the bulk modulus was typically 6% from the measured one (167 crystals), and the shear modulus 4%, mostly too high (57)."}, "notes": ["The constants are the independent ones, in Voigt's notation, with x along a and y in the plane of a and b.", "The first three moduli are a polycrystal's, as Hill's means of Reuss's and Voigt's bounds, and they give the sound speeds and the Debye temperature. The hydrostatic bulk modulus is a single crystal's, in the limit of zero pressure. The minimum conductivity is Cahill's estimate of what vibrations alone would carry in the same solid fully disordered, at high temperature, and isn't the crystal's.", "An elastically stable crystal can still have unstable vibrations.", "The remaining notes are on the crystal's structure and ground state.", "r²SCAN puts Cu's and Ag's filled d levels too high, so such a compound's gap is typically 0.6 to 1.1 eV too narrow, and can close."], "values": {"bulk_modulus_GPa": 67.5, "shear_modulus_GPa": 29.6, "young_modulus_GPa": 77.4, "poisson_ratio": 0.31, "elastically_stable": true, "elastic_constants_GPa": {"C11": 118, "C12": 46.3, "C13": 39.9, "C22": 118, "C23": 41.3, "C33": 117, "C44": 24.2, "C55": 25.0, "C66": 34.2, "C15": 10.8, "C25": -10.6, "C35": 0.5, "C46": -9.5}, "density_g_per_cm3": 5.61, "hydrostatic_bulk_modulus_GPa": 67.5, "bulk_modulus_bounds_GPa": [67.5, 67.5], "shear_modulus_bounds_GPa": [27.4, 31.7], "universal_anisotropy_index": 0.79, "bulk_over_shear_modulus": 2.28, "young_moduli_along_x_y_z_GPa": [86.0, 85.5, 96.9], "linear_compressibilities_along_x_y_z_per_TPa": [4.9, 4.69, 5.22], "longitudinal_sound_speed_km_per_s": 4.37, "transverse_sound_speed_km_per_s": 2.3, "mean_sound_speed_km_per_s": 2.57, "debye_temperature_K": 275, "minimum_lattice_thermal_conductivity_W_per_m_K": 0.64}, "measured": ["Measured on Cu2GeSe3 (tetragonal): Debye temperature 168 K (300 K).", "Measured on Cu2GeSe3 (Imm2): Debye temperature 168 K.", "Measured on Cu2GeSe3 (Imm2): Debye temperature 170 K.", "Measured on Cu2GeSe3 (tetragonal): density 5.57 g/cm³ (directly measured).", "Measured on Cu2GeSe3 (ZnS type): density 5.65 g/cm³ (directly measured, not X-ray).", "Measured on Cu2GeSe3 (tetragonal): density 5.57 g/cm³ (experimental, not X-ray).", "Measured on Cu2GeSe3 (high-temperature cubic, F-43m): longitudinal speed of sound 4.02 km/s (polycrystal, ultrasonic).", "Measured on Cu2GeSe3 (Imm2): transverse speed of sound 2.41 km/s (298 K, ultrasonic)."], "structure": {"cell": {"a": 6.785, "b": 11.821, "c": 6.826, "beta": 109.16}, "sites": [["Cu", "4a", 0, 0.0842, 0], ["Cu", "4a", 0.0121, 0.2522, 0.503], ["Ge", "4a", 0.023, 0.4129, 0.0198], ["Se", "4a", 0.3799, 0.0847, 0.1315], ["Se", "4a", 0.3855, 0.2498, 0.6325], ["Se", "4a", 0.3933, 0.415, 0.1281]], "relaxed_in": "r²SCAN", "starting_structure": "a measured one from the Crystallography Open Database"}, "ground_state": {"method": "r²SCAN", "program": "dft", "energy_above_hull_meV_per_atom": 12, "magnetic_order": "none"}, "run_times": {"this_property": ["r²SCAN relaxation in a fixed cell for the elastic constants, 8 runs (12 atoms, 9×9×9 k-mesh): from 4.4 min (7 steps) to 10 min (6 steps) on 16 vCPUs, summing to 59 min."]}}